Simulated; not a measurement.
{"property": "binding of a point defect to a dislocation", "host": "GaP", "host_structure": "zinc-blende", "dislocation": "perfect 60° dislocation", "burgers_vector": "1/2⟨110⟩, 3.86 Å long", "line": "⟨110⟩", "glide_plane": "{111}", "core": "P core", "form": "glide set, with a 5/7 ring and a single period (rings as seen along the line)", "defect": "Bi in place of P", "series": ["Substitutes for P, and its vacancy, at the perfect 60° dislocation (P core) in GaP, by defect", "Bi in place of P at the dislocations of GaP, by dislocation"], "definition": "The defect's energy in the perfect crystal less that at its best place found at the core, each over the same cell without it, so that a positive value means attraction. The defect is defined by the atoms added and removed, and may take any shape. The main value has the Fermi level at the middle of each method's own gap, and on each side the charge that HSE06 makes stable there, among those found. The cores' own bands keep their filling.", "cell": "A periodic cell of 576 atoms, 15.4 Å long along the line, has two straight dislocations of opposite sign. Each lies 19 Å from the nearest other, and the cell was strained to cancel its mean stress, except along the line. They were begun undissociated, and the cell is too small for widely split partials. The two cores are chemically unlike, and can carry opposite charges, which shifts each one's electrostatic potential. One dislocation takes the defect.", "method": "Plane-wave PAW DFT in our DFT code, at 0 K, with no vibrations or spin–orbit coupling. Every run has a cutoff of 330 eV (the middle of its fade, and below the program's default for many elements) and Gaussian smearing of 0.01 eV. r²SCAN relaxed the structures, at its own lattice. The values in HSE06 and a dielectric-dependent r²SCAN hybrid (10.7% exact exchange, which is 1/ε∞ in r²SCAN) are single points on those. Each supercell's energy follows our DFT code's search for lower electronic states, magnetic ones included. The reference is a perfect supercell of 576 atoms with the same length along the line. Forces are under 0.02 eV/Å, at the k-point (¼, ¼, ¼). Charged cells have Kumagai and Oba's correction, with r²SCAN's static permittivity (a mean of 11.4), and the two cells are aligned by the potential at the atoms farthest from the cores. A charge counts only where our own test finds its carriers bound to the defect, and not spread through the cell or along a core. A carrier that only a hybrid's own relaxation would trap is missed.", "search": "At the core the learned potential PET-MAD made 57 relaxations, from unlike sites and from random leaps. At each charge of the main search another learned potential relaxed 37 starts. DFT relaxed 17 structures: the lowest of those and some sites picked for their strain or bonding, and at other charges its own lowest and some with a bond opened. The perfect crystal was searched likewise, with 3 in DFT.", "known_errors": "This kind of calculation missed its small check against measurements. In Si, r²SCAN binds neutral O 44% and neutral B 90% more strongly than measured, and neutral Au 53% more weakly, though measurements average over sites. A weaker check of sites, mostly against images of nitride alloys, passed with 9 of 10: in eight cases in GaN, AlN and diamond (four from one experiment) r²SCAN puts the solute on the observed side of the core, as its size alone would, and in GaN it picks the dislocation that gathers more Al, but not the one that gathers more Mg. Binding energies in other hosts, and the charge levels, are unchecked. In 15 repeats, a cell with 1.8 times the atoms changed r²SCAN's binding by 0.025 eV (3%) on average, and by up to 0.08 eV (20%) for a charged dopant in GaAs. In 5, a longer line changed it by 0.016 eV (1%) on average. In 29 random cases, two searches from different seeds, one twice as wide and neither with exchanges of atoms, gave main values within 0.05 eV in 25. For a vacancy and an interstitial in SiC they differed by 0.6 and 0.7 eV (19 and 66%). In 6 cases the energy at some charge differed by over 0.1 eV, so the other charges and the levels are less sure. On 67 bindings in 14 semiconductors, r²SCAN in VASP differed by 0.024 eV (2%) on average, and at most by 0.18 eV (43%), for Cu in InP. That leaves out five in which VASP ended in another spin state, and those in which it gave no value. In 58 tests of r²SCAN, PBEsol and RPBE on small cells, these settings gave forces within 0.5% of those at 600 eV with the default cores.", "charge": {"at_the_core": 0, "in_the_perfect_crystal": 0}, "binding_energy_eV": {"r²SCAN": 0.79, "HSE06": 0.78, "dielectric-dependent r²SCAN hybrid": 0.8}, "agreement": "All find attraction. They span 0.02 eV, or 3% of their mean size.", "by_charge": {"+2": {"r²SCAN at the core": "4 Ga at 2.64–2.84 Å, 0.0 μB", "r²SCAN in the perfect crystal": "leaves holes in a band"}, "0": {"r²SCAN at the core": "4 Ga at 2.64–2.73 Å, 0.0 μB", "r²SCAN in the perfect crystal": "4 Ga at 2.60–2.61 Å, 0.0 μB", "binding_eV": {"r²SCAN": 0.79, "HSE06": 0.78}}, "−2": {"r²SCAN at the core": "changes the other dislocation's bonds, probably by passing carriers to it", "r²SCAN in the perfect crystal": "leaves electrons in a band"}}, "charge_levels": {"about": "Transitions between the charges that count, in eV above the perfect crystal's valence edge, so with no shallow, hydrogen-like ones. HSE06 has only the charges that r²SCAN makes stable, or nearly so, in or near its gap, at the core or in the crystal. The core's are given only within the window in which the clean core stays neutral, as judged by the clean array's bands and by opening or forming a bond to trap two carriers, with like trials of one. Here it's narrowed by a deeper trap, which separate runs found by relaxing a guest's charged form without the guest.", "r²SCAN": {"crystal's_gap": 1.85, "in_the_perfect_crystal": "none found", "window": [0.46, 1.11], "at_the_core": "none found", "binding_eV_with_the_Fermi_level_at_the_window's_ends": [0.83, 0.79]}, "HSE06": {"crystal's_gap": 2.23, "in_the_perfect_crystal": "none found", "window": [0.76, 1.51], "at_the_core": {"+2/0": 0.8}, "binding_eV_with_the_Fermi_level_at_the_window's_ends": [0.86, 0.78]}}, "by_place": {"about": "r²SCAN's binding at each unlike place that it relaxed, with the charge 0 there and in the perfect crystal. It leaves out 2 where the defect didn't hold that charge or the other dislocation changed, which may be lower.", "columns": ["x from the core's middle (Å)", "y", "the clean site's volume (% over the crystal's)", "nearest atoms", "binding (eV)"], "rows": [[-1.3, 3.0, 9.1, "4 Ga at 2.64–2.73 Å", 0.79], [2.3, 3.0, 7.0, "4 Ga at 2.63–2.67 Å", 0.62], [0.9, -0.1, 6.5, "3 Ga + 1 P at 2.57–3.14 Å", 0.53], [-1.1, -0.2, -6.0, "1 P + 3 Ga at 2.56–2.64 Å", 0.03], [10.0, 9.5, 0.2, "4 Ga at 2.61 Å", 0.03, "between the dislocations"], [-0.8, -3.5, -7.8, "4 Ga at 2.55–2.60 Å", -0.77]]}, "structures_in_r²SCAN": {"about": "Of the main states. Atoms are given in Å from the guest, with z along the line, and at the core y normal to {111}. The crystal's nearest neighbours are 2.36 Å apart. A Löwdin charge depends on its basis, and suits only a comparison of the two places.", "clean_core": {"period_ang": 3.86, "in_7.71_ang_of_line": {"rings_of_3_4_5_or_7_atoms": {"5": 2, "7": 6}, "atoms_without_their_four_usual_neighbours": {"P bonded to 2 Ga and 1 P": 2, "P bonded to 3 Ga and 1 P": 2}}, "shortest_and_longest_bonds_ang": {"Ga–P": [2.29, 2.52], "P–P": [2.21, 2.21]}, "least_and_greatest_bond_angle_deg": [85, 137]}, "at_the_core": {"ang_from_the_core's_middle": 3.2, "side": "away from the extra half-plane (stretched)", "clean_site's_Voronoi_volume_percent_over_the_crystal's": 9.1, "clean_site's_neighbours": {"Ga": 4}, "electron's_potential_energy_at_the_clean_site_over_the_far_atoms'_eV": -0.12, "nearest_atoms": "4 Ga at 2.64–2.73 Å", "ang_off_its_site": 0.1, "host_atoms_that_moved_over_0.3_bonds": 0, "Lowdin_charge_e": 0.19, "moment_added_to_the_cell_muB": 0.0, "atoms": ["Bi 0.00 0.00 0.00", "Ga -1.31 0.95 2.08", "Ga -1.32 0.97 -2.08", "Ga -0.82 -2.55 -0.08", "Ga 2.60 0.83 0.17", "P 0.16 -3.35 1.92", "P -0.11 0.05 -3.89", "P 0.18 -3.36 -2.00", "P -0.10 0.05 3.92", "P 2.06 -3.24 -0.83", "P 2.35 3.24 0.13", "P -1.13 3.34 -1.93", "P -1.13 3.33 1.98", "P 3.67 0.04 -1.77", "P -3.62 0.17 1.93", "P -3.62 0.17 -1.98"]}, "in_the_perfect_crystal": {"nearest_atoms": "4 Ga at 2.60–2.61 Å", "ang_off_its_site": 0.0, "host_atoms_that_moved_over_0.3_bonds": 0, "Lowdin_charge_e": 0.19, "moment_added_to_the_cell_muB": 0.0, "relaxation_volume_from_the_cell's_pressure_ang3": 18.2, "atoms": ["Bi 0.00 0.00 0.00", "Ga -1.23 0.87 -2.12", "Ga -1.23 0.87 2.12", "Ga 2.46 0.87 0.00", "Ga 0.00 -2.61 0.00", "P 0.00 0.00 3.91", "P 0.00 0.00 -3.91", "P 1.13 -3.21 1.96", "P 1.13 -3.21 -1.96", "P 3.40 0.00 1.96", "P 3.40 0.00 -1.96", "P -2.27 -3.21 0.00", "P 2.27 3.21 0.00", "P -1.14 3.21 -1.96", "P -1.14 3.21 1.96", "P -3.40 0.00 1.96", "P -3.40 0.00 -1.96"]}}, "run_times": ["r²SCAN relaxation of the host alone in the dipole's cell, with a search for lower electronic states, in our DFT code (576 atoms): 45 s on one H100.", "a search of a defect's sites and shapes, with the learned potential PET-MAD, 2 runs (576 atoms): 163 to 289 s each on 16 vCPUs (AMD EPYC, AMD EPYC 9755).", "r²SCAN relaxation of the defect in the dipole's cell, with a search for lower electronic states, in our DFT code, 17 runs (576 atoms): 44 to 289 s each on one H100.", "relaxations with a learned potential, and not DFT, 6 runs (576 atoms): 3 to 7 s each on one shared H100.", "r²SCAN relaxation of the host after the guest has left, in the dipole's cell, with a search for lower electronic states, in our DFT code, 3 runs (576 atoms): 62 to 64 s each on one H100.", "HSE06 single point of the defect in the dipole's cell, with a search for lower electronic states, in our DFT code, 2 runs (576 atoms): 93 to 95 s each on one H100.", "HSE06 single point of the host alone in the dipole's cell, with a search for lower electronic states, in our DFT code (576 atoms): 85 s on one H100.", "r²SCAN relaxation of carriers that the clean core traps, in the dipole's cell, with a search for lower electronic states, in our DFT code, 8 runs (576 atoms): 46 to 149 s each on one H100.", "HSE06 single point of carriers that the clean core traps, in the dipole's cell, with a search for lower electronic states, in our DFT code, 2 runs (576 atoms): 87 to 97 s each on one H100.", "dielectric-dependent r²SCAN hybrid single point of the defect in the dipole's cell, with a search for lower electronic states, in our DFT code (576 atoms): 118 s on one H100.", "dielectric-dependent r²SCAN hybrid single point of the host alone in the dipole's cell, with a search for lower electronic states, in our DFT code (576 atoms): 116 s on one H100.", "r²SCAN relaxation of the host alone in the perfect supercell, with a search for lower electronic states, in our DFT code (576 atoms): 35 s on one H200.", "r²SCAN relaxation of the defect in the perfect supercell, with a search for lower electronic states, in our DFT code, 3 runs (576 atoms): 42 to 66 s each on one H100.", "HSE06 single point of the defect in the perfect supercell, with a search for lower electronic states, in our DFT code (576 atoms): 90 s on one H100.", "HSE06 single point of the host alone in the perfect supercell, with a search for lower electronic states, in our DFT code (576 atoms): 79 s on one H200.", "dielectric-dependent r²SCAN hybrid single point of the defect in the perfect supercell, with a search for lower electronic states, in our DFT code (576 atoms): 123 s on one H100.", "dielectric-dependent r²SCAN hybrid single point of the host alone in the perfect supercell, with a search for lower electronic states, in our DFT code (576 atoms): 112 s on one H200."]}